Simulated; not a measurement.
{"title": "The residual resistivity of Al3Sc (L12) with Mo on sites of Sc, 2.9 for each 100 of all its sites, which is 12% of its Sc sites", "composition, at.%": {"Sc": 22.1, "Al": 75.0, "Mo": 2.9}, "the perfect crystal": "Al3Sc (L12), Pm-3m (221)", "series": ["The residual resistivity of Al3Sc (L12) with Mo on sites of Sc", "The residual resistivity of Al3Sc (L12) with defects, about 3 for each 100 of all the crystal's sites", "The residual resistivity of aluminides with Mo on sites of the other element, about 3 for each 100 of all the crystal's sites"], "method": "The Kubo–Greenwood formula, summed by our own script on the levels and velocities of plane-wave PAW DFT in VASP 6.6.1, in r²SCAN, PBEsol and LDA, all on structures that PBEsol relaxed at 400 eV on 2×2×2 k-points. Each method has one self-consistent run on each cell, on 8 other inequivalent k-points, at 400 eV, with a Gaussian smearing of 0.1 eV and the PBE PAW datasets Al, Sc_sv and Mo. The runs have no spin, and no moments were tried. A periodic cell conducts perfectly by itself, so each one's conductivity, as a mean over directions, was summed with an added scattering rate η of 0.1 to 0.5 eV (a Lorentzian's half width), and fitted to 1/(ρ + aη) + cη. The result is the cells' mean ρ, and the extrapolation is our own. The atoms are at rest, so it leaves out phonons, as well as grain boundaries, surfaces, spin–orbit coupling and localisation beyond the cell.", "structures found by": "Three supercells of different shapes each had 52 Sc and 156 Al sites. In each, 6 random Sc atoms were replaced by Mo. Each cell was shaken and relaxed on the learned potential PET-MAD, and PBEsol then relaxed its atoms and its cell. The disorder is frozen in, and wasn't annealed. We didn't calculate whether the crystal would hold so much, or would hold it in this form, so a real film may instead have other defects, clusters or a second phase.", "our tests": "We compared about 680 of our results with about 3 defects for each 100 sites, in PBEsol, with the dilute limit by another method and program, which they needn't match exactly. In hosts with ample carriers, about 530 defects with no spin gave a median of 0.99 times that limit, with four fifths between 0.78 and 1.22 times, and all between 0.3 and 2.5. Another 70 weak scatterers, whose limit is under 5 µΩ·cm, gave 0.8 to 2.3 times, and 34 that were run with spin 0.2 to 1.9. In semimetals and other hosts with few carriers, 46 gave 0.1 to 3.3 times. That leaves out the cases that we call unresolved and ten whose guests lay in another place, and no larger amount was compared. The functionals share these errors, so their spread is no bound on them.", "lab check": "This method narrowly passed its lab check on crystals. r²SCAN (or PBEsol, for three with moments) was off by a factor of 1.32 on average, where our limit for passing is 1.35, against the measured residual resistivities of 21 crystals with 2 to 26% of vacancies or solutes. It gave 0.6 to 1.3 times the measured value, but 3.5 times for one nitride whose perfect crystal is unstable. It put in the right order all ten pairs that differ only in amount, and whose measured values differ by over 20%. None had interstitials or exchanged atoms, and none was of NiAl, TiN, Ru, Mo, Rh or Ir.", "results": {"r²SCAN": {"the residual resistivity, in µΩ·cm": 39.9, "the same from each cell alone, µΩ·cm": [42.0, 34.0, 43.7], "the same from η of 0.2 to 0.6 eV, µΩ·cm": 44.4, "the same for the perfect crystal, which should give zero, µΩ·cm": 0.2, "states at the Fermi level, per eV and atom": 0.32, "the perfect crystal's states there": 0.29}, "PBEsol": {"the residual resistivity, in µΩ·cm": 38.4, "the same from each cell alone, µΩ·cm": [41.3, 33.2, 40.6], "the same from η of 0.2 to 0.6 eV, µΩ·cm": 42.9, "the same for the perfect crystal, which should give zero, µΩ·cm": 0.3, "states at the Fermi level, per eV and atom": 0.36, "the perfect crystal's states there": 0.31}, "LDA": {"the residual resistivity, in µΩ·cm": 37.9, "the same from each cell alone, µΩ·cm": [41.0, 32.8, 39.8], "the same from η of 0.2 to 0.6 eV, µΩ·cm": 42.4, "the same for the perfect crystal, which should give zero, µΩ·cm": 0.3, "states at the Fermi level, per eV and atom": 0.36, "the perfect crystal's states there": 0.31}}, "the methods' range, as % of their mean": 5, "the resistivity over the number of defects for each 100 of all the sites, µΩ·cm": {"r²SCAN": 14, "PBEsol": 13, "LDA": 13}, "each element's rough share of the states at the Fermi level within the atoms' spheres, in r²SCAN, %": {"Sc": 52, "Al": 26, "Mo": 22}, "the relaxed cells, in PBEsol": {"density, g/cm³": 3.29, "the perfect crystal's density, g/cm³": 3.09, "swelling over the perfect crystal with as many sites, % by volume (unsure by 0.5 points or more)": -1.9, "the largest principal strain of any cell against the perfect crystal, at equal volumes, % (unsure by up to 2 points)": 0.1, "rms move of the atoms from their sites, Å": 0.05, "shortest and typical distance from an atom of the first element to the nearest of the second, Å": {"Mo–Mo": [4.31, 5.24], "Mo–Sc": [3.86, 3.95], "Mo–Al": [2.65, 2.74], "Sc–Sc": [3.99, 4.03], "Sc–Al": [2.82, 2.85], "Al–Al": [2.68, 2.85]}}, "the first cell": {"vectors, Å": [[-0.003, 8.114, -12.141], [-0.004, 12.172, 8.094], [16.201, -0.006, 0.0]], "atoms, Å": [["Al", 16.19, 10.14, -10.11], ["Al", 2.01, 8.1, -10.11], ["Al", 2.02, 2.04, -0.04], ["Al", 0.05, 6.03, -2.11], ["Al", 2.03, 4.08, -2.2], ["Al", 2.08, 6.04, -4.05], ["Al", 16.19, 6.07, 2.01], ["Al", 2.03, 4.05, 2.01], ["Al", 2.03, 6.07, -0.1], ["Al", 16.2, 10.14, -6.07], ["Al", 2.06, 8.07, -5.99], ["Al", 2.02, 10.13, -8.08], ["Al", 16.2, 10.14, -2.02], ["Al", 2.06, 8.07, -2.1], ["Al", 2.03, 10.13, -4.04], ["Al", 16.18, 10.14, 2.01], ["Al", 2.02, 8.11, 2.0], ["Al", 2.02, 10.14, -0.02], ["Al", 16.19, 10.1, 6.1], ["Al", 1.97, 16.23, -6.04], ["Al", 2.01, 10.14, 4.06], ["Al", 16.18, 14.21, -6.05], ["Al", 2.01, 12.18, -6.06], ["Al", 2.01, 14.21, -8.09], ["Al", 16.19, 14.21, -2.04], ["Al", 2.01, 12.18, -2.02], ["Al", 1.98, 14.23, -4.04], ["Al", 0.0, 14.22, 2.06], ["Al", 2.01, 12.2, 2.03], ["Al", 2.02, 14.22, 0.04], ["Al", 0.01, 2.06, -2.07], ["Al", 2.0, 12.19, 6.06], ["Al", 2.01, 14.3, 4.04], ["Al", 0.0, 18.22, -2.04], ["Al", 1.98, 16.23, -2.03], ["Al", 1.97, 18.22, -4.04], ["Al", 0.05, 6.04, -5.99], ["Al", 2.03, 4.08, -5.9], ["Al", 2.02, 6.07, -8.02], ["Al", 4.04, 10.14, -10.12], ["Al", 6.06, 8.11, -10.11], ["Al", 6.06, 2.03, -0.01], ["Al", 4.02, 6.07, -2.19], ["Al", 6.05, 4.06, -2.06], ["Al", 5.97, 6.09, -4.05], ["Al", 4.04, 6.08, 2.0], ["Al", 6.06, 4.06, 2.02], ["Al", 6.06, 6.08, -0.05], ["Al", 4.04, 10.13, -6.05], ["Al", 6.03, 8.1, -6.02], ["Al", 6.06, 10.14, -8.08], ["Al", 4.04, 10.14, -2.04], ["Al", 6.03, 8.1, -2.07], ["Al", 6.06, 10.14, -4.04], ["Al", 4.04, 10.14, 2.02], ["Al", 6.07, 8.11, 2.01], ["Al", 6.06, 10.14, -0.02], ["Al", 4.03, 10.14, 6.07], ["Al", 6.07, 16.23, -6.07], ["Al", 6.07, 10.13, 4.04], ["Al", 4.03, 14.21, -6.06], ["Al", 6.07, 12.16, -6.06], ["Al", 6.07, 6.08, 4.04], ["Al", 4.03, 14.21, -2.02], ["Al", 6.06, 12.16, -2.02], ["Al", 6.07, 14.2, -4.04], ["Al", 4.03, 14.23, 2.06], ["Al", 6.07, 12.17, 2.03], ["Al", 6.06, 14.2, 0.02], ["Al", 4.04, 2.05, -2.06], ["Al", 6.07, 12.17, 6.07], ["Al", 6.08, 14.18, 4.05], ["Al", 4.02, 18.25, -2.01], ["Al", 6.06, 16.23, -2.01], ["Al", 6.06, 18.26, -4.04], ["Al", 4.02, 6.08, -5.91], ["Al", 6.04, 4.07, -6.04], ["Al", 6.05, 6.08, -8.04], ["Al", 8.11, 10.15, -10.11], ["Al", 10.13, 8.13, -10.11], ["Al", 10.13, 2.04, 0.02], ["Al", 8.06, 6.09, -2.04], ["Al", 10.12, 4.05, -2.03], ["Al", 10.12, 6.08, -4.05], ["Al", 8.11, 6.08, 2.02], ["Al", 10.16, 4.06, 2.05], ["Al", 10.13, 6.07, 0.01], ["Al", 8.1, 10.15, -6.07], ["Al", 10.13, 8.13, -6.07], ["Al", 10.16, 10.17, -8.09], ["Al", 8.1, 10.15, -2.03], ["Al", 10.13, 8.13, -2.02], ["Al", 10.14, 10.16, -4.04], ["Al", 8.11, 10.14, 2.01], ["Al", 10.14, 8.11, 2.02], ["Al", 10.16, 10.17, 0.0], ["Al", 8.1, 10.14, 6.07], ["Al", 10.13, 16.21, -6.07], ["Al", 10.14, 10.14, 4.03], ["Al", 8.12, 14.19, -6.07], ["Al", 10.15, 12.17, -6.09], ["Al", 10.16, 14.17, -8.09], ["Al", 8.11, 14.19, -2.01], ["Al", 10.16, 12.17, -2.0], ["Al", 10.13, 14.19, -4.04], ["Al", 8.1, 14.19, 2.02], ["Al", 10.16, 12.16, 1.99], ["Al", 10.15, 14.18, 0.0], ["Al", 8.09, 2.02, -2.03], ["Al", 10.13, 12.16, 6.07], ["Al", 10.13, 14.19, 4.03], ["Al", 8.09, 18.26, -2.01], ["Al", 10.13, 16.22, -2.01], ["Al", 10.13, 18.25, -4.04], ["Al", 8.06, 6.09, -6.06], ["Al", 10.12, 16.21, 2.02], ["Al", 10.12, 6.08, -8.09], ["Al", 12.16, 10.18, -10.08], ["Al", 14.19, 8.11, -10.11], ["Al", 14.18, 2.04, 0.01], ["Al", 12.16, 6.08, -2.03], ["Al", 14.19, 4.05, -2.05], ["Al", 14.19, 6.06, -4.05], ["Al", 12.15, 6.05, 2.05], ["Al", 14.15, 4.05, 2.06], ["Al", 14.18, 6.07, -0.01], ["Al", 12.15, 10.17, -6.1], ["Al", 14.18, 8.11, -6.07], ["Al", 14.15, 10.17, -8.09], ["Al", 12.15, 10.17, -1.99], ["Al", 14.17, 8.11, -2.03], ["Al", 14.16, 10.15, -4.04], ["Al", 12.16, 10.17, 1.99], ["Al", 14.17, 8.11, 2.01], ["Al", 14.15, 10.17, 0.0], ["Al", 12.17, 10.13, 6.08], ["Al", 14.19, 16.22, -6.05], ["Al", 14.18, 10.13, 4.04], ["Al", 12.15, 14.18, -6.09], ["Al", 14.16, 12.17, -6.09], ["Al", 14.15, 14.18, -8.09], ["Al", 12.16, 14.18, -2.0], ["Al", 14.16, 12.18, -2.0], ["Al", 14.18, 14.2, -4.04], ["Al", 12.15, 14.17, 1.99], ["Al", 14.15, 12.17, 1.99], ["Al", 14.16, 14.19, 0.0], ["Al", 12.16, 2.02, -2.02], ["Al", 14.18, 12.16, 6.07], ["Al", 14.17, 14.19, 4.03], ["Al", 12.17, 18.25, -2.02], ["Al", 14.2, 16.22, -2.04], ["Al", 14.21, 18.22, -4.04], ["Al", 12.16, 6.08, -6.07], ["Al", 14.17, 16.21, 2.03], ["Al", 14.19, 6.07, -8.09], ["Sc", 16.2, 0.03, 0.0], ["Sc", 0.01, 4.06, -0.02], ["Sc", 0.02, 8.09, -8.06], ["Sc", 16.17, 8.14, -4.05], ["Sc", 0.01, 8.09, -0.04], ["Sc", 16.18, 8.11, 4.03], ["Sc", 0.01, 12.17, -8.08], ["Sc", 16.19, 12.16, -4.04], ["Sc", 0.01, 12.19, 0.0], ["Sc", 16.19, 12.15, 4.04], ["Sc", 0.0, 16.23, 0.03], ["Sc", 4.03, 12.18, 8.08], ["Sc", 4.04, 4.06, -0.03], ["Sc", 4.02, 8.09, -8.08], ["Sc", 4.03, 8.1, -0.03], ["Sc", 4.03, 8.11, 4.05], ["Sc", 4.03, 12.18, -8.09], ["Sc", 4.04, 12.19, -4.04], ["Sc", 4.03, 12.19, 0.01], ["Sc", 4.03, 12.16, 4.05], ["Sc", 4.04, 16.23, -4.04], ["Sc", 4.03, 16.24, 0.02], ["Sc", 8.1, 8.12, -12.13], ["Sc", 8.1, 4.04, -4.06], ["Sc", 8.08, 4.06, -0.01], ["Sc", 8.08, 8.11, -8.07], ["Sc", 8.12, 8.13, -4.05], ["Sc", 8.1, 8.1, -0.01], ["Sc", 8.11, 8.11, 4.03], ["Sc", 8.09, 12.16, -8.09], ["Sc", 8.1, 12.16, -4.04], ["Sc", 8.09, 12.17, 0.0], ["Sc", 8.1, 12.16, 4.04], ["Sc", 8.11, 16.21, -4.04], ["Sc", 8.08, 16.23, 0.02], ["Sc", 12.16, 8.11, -12.13], ["Sc", 12.15, 4.05, -4.06], ["Sc", 12.16, 4.05, -0.01], ["Sc", 12.17, 8.1, -8.09], ["Sc", 12.16, 8.12, -4.05], ["Sc", 12.16, 8.09, 0.0], ["Sc", 12.16, 8.12, 4.04], ["Sc", 12.16, 12.18, -4.04], ["Sc", 12.17, 12.16, 4.06], ["Sc", 12.15, 16.21, -4.04], ["Sc", 12.16, 16.23, 0.0], ["Mo", 16.01, 3.97, -4.07], ["Mo", 16.16, 16.16, -4.04], ["Mo", 4.2, 3.91, -4.04], ["Mo", 4.08, 8.28, -4.04], ["Mo", 12.17, 12.2, -8.07], ["Mo", 12.18, 12.21, -0.01]]}, "run_times": ["relaxations with the learned potential PET-MAD, and not DFT, 4 runs (208 atoms): 31 to 47 s each on 4 vCPUs (AMD EPYC, Intel Xeon).", "PBEsol relaxation, in VASP, 4 runs (208 atoms): 578 to 2,618 s each on 32 vCPUs (AMD EPYC, Intel Xeon).", "r²SCAN single point with optical matrix elements, in VASP, 6 runs (208 atoms): 1,644 to 3,672 s each on 32 vCPUs (AMD EPYC).", "PBEsol single point with optical matrix elements, in VASP, 6 runs (208 atoms): 1,026 to 2,267 s each on 32 vCPUs (AMD EPYC, Intel Xeon).", "LDA single point with optical matrix elements, in VASP, 6 runs (208 atoms): 1,075 to 1,498 s each on 32 vCPUs (AMD EPYC, Intel Xeon)."]}